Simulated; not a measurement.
{"material": "β-Al₀.₅Ga₁.₅O₃/β-Al₀.₅In₀.₂₅Ga₁.₂₅O₃ on β-Ga₂O₃(001)", "family": "junctions of β-Ga₂O₃'s alloys", "design": {"substrate": "beta-Ga2O3", "face": "001", "first": "beta-Al0.5Ga1.5O3", "second": "beta-Al0.5In0.25Ga1.25O3"}, "junction": "β-Al₀.₅Ga₁.₅O₃/β-Al₀.₅In₀.₂₅Ga₁.₂₅O₃ on β-Ga₂O₃(001)", "structure": "β-gallia", "substrate": "β-Ga₂O₃", "face": "(001)", "method": {"program": "dft", "version": "0.2.0 for most permittivities and relaxations of superlattices", "settings": "PAW at 520 eV. Each layer is relaxed in r²SCAN as a strained bulk crystal. Its band edges are those of a dielectric-dependent hybrid, which is PBE0 with its share of exact exchange set once to the inverse of the layer's electronic permittivity in r²SCAN. r²SCAN adds the shifts from a finer k-mesh and from spin–orbit coupling. The potentials at the atoms of an r²SCAN superlattice line up the two layers, whose middles are held while the interfaces relax, and the barriers are the mean of its two interfaces'."}, "check_against_measurements": {"summary": "The barrier for electrons was compared with 10 measured junctions of β-(Al,Ga)₂O₃ on β-Ga₂O₃ (Bhuiyan et al., 2020, 2021 and 2023; Wakabayashi et al., 2018), each a valence offset from photoemission plus measured gaps, with up to 52% Al, which was rounded to eighths. Its mean error was 0.07 eV in a value and 0.12 eV in a change between two junctions, but nine of the ten come from one laboratory and are uncertain by 0.15 to 0.2 eV, and four are on (100), which isn't offered here since its calculated value depends by up to 0.2 eV on where the alloy's cell is cut. The barrier for holes, on which the type of alignment rests, failed its check, and the face's effect, alloys with In or more Al, other substrates and the gaps are unchecked.", "properties": {"barrier for electrons": {"bar": "met", "least_change_taken_as_resolved": "0.2 eV"}}, "failed": {"barrier for holes": "an error in a change of 0.133 eV, against a bar of 0.06 and 0.125 for predicting no change"}}, "warnings": "An alloy is one small ordered cell, the interfaces are undoped, and the atoms don't vibrate. Whether a layer could be grown, or would relax its strain, separate or take another structure, is untested.", "definitions": "The barrier for electrons is the second layer's conduction edge less the first's, and that for holes is the first's valence edge less the second's. Of the four methods, the last is the result, and the only one that the check against measurements speaks of. The substrate only sets the lattice in the plane. Strain is positive under tension, against a lattice that in an alloy is interpolated linearly between calculated ones.", "barriers_from_the_first_layer_into_the_second_eV": {"r²SCAN": {"electrons": -0.174, "holes": -0.006}, "HSE06": {"electrons": -0.193, "holes": -0.012}, "dielectric-dependent hybrid": {"electrons": -0.204, "holes": -0.028}, "that hybrid with spin–orbit coupling": {"electrons": -0.204, "holes": -0.028}}, "calculated_alignment": "between straddling and staggered, as one barrier is under 0.1 eV", "layers": [{"material": "β-Al₀.₅Ga₁.₅O₃", "is_an_ordered_model_of_an_alloy": true, "strains_along_the_cell_vectors_in_the_plane_percent": [0.92, 1.06], "principal_strains_in_the_plane_percent": [0.92, 1.06], "strain_along_the_growth_percent": -0.59, "mean_bonds_A": {"Al–O": 1.951, "Ga–O": 1.999, "Ga–O in tetrahedra": 1.849}, "electronic_permittivity_r2scan": 3.57, "share_of_exact_exchange": 0.28, "orbitals_of_the_edges_r2scan": {"valence": {"O 2p": 0.985, "Ga 3d": 0.01}, "conduction": {"O 2s": 0.305, "O 2p": 0.045, "Al 3s": 0.077, "Ga 4s": 0.563, "Ga 4p": 0.009}}, "gap_eV": {"r²SCAN": 3.231, "HSE06": 4.358, "dielectric-dependent hybrid": 5.39, "that hybrid with spin–orbit coupling": 5.391}, "structure_before_relaxing_A": {"symbols": ["O", "O", "O", "O", "O", "O", "O", "O", "O", "O", "O", "O", "Al", "Ga", "Al", "Ga", "Ga", "Ga", "Ga", "Ga"], "cell": [[12.254, 0.0, 0.0], [0.0, 3.039, 0.0], [-1.37286, 0.0, 5.559952]], "positions": [[1.870895, 0.0, 0.611595], [7.997895, 1.5195, 0.611595], [5.725159, 0.0, 1.428908], [11.852159, 1.5195, 1.428908], [9.534118, 0.0, 2.429699], [3.407118, 1.5195, 2.429699], [1.347022, 0.0, 3.130253], [7.474022, 1.5195, 3.130253], [5.155981, 0.0, 4.131044], [-0.971019, 1.5195, 4.131044], [9.010245, 0.0, 4.948357], [2.883245, 1.5195, 4.948357], [7.656562, 0.0, 1.745825], [1.529562, 1.5195, 1.745825], [3.224578, 0.0, 3.814127], [9.351578, 1.5195, 3.814127], [10.869704, 0.0, 1.13979], [4.742704, 1.5195, 1.13979], [0.011436, 0.0, 4.420162], [6.138436, 1.5195, 4.420162]]}, "structure_after_relaxing_A": {"symbols": ["O", "O", "O", "O", "O", "O", "O", "O", "O", "O", "O", "O", "Al", "Ga", "Al", "Ga", "Ga", "Ga", "Ga", "Ga"], "cell": [[12.254, 0.0, 0.0], [0.0, 3.039, 0.0], [-1.407166, 0.0, 5.559768]], "positions": [[1.867598, 0.0, 0.611513], [7.915842, 1.5195, 0.636175], [5.770689, 0.0, 1.440242], [11.859585, 1.5195, 1.445513], [9.446113, -0.0, 2.381361], [3.41795, 1.5195, 2.460715], [1.400721, 0.0, 3.178407], [7.428883, 1.5195, 3.099052], [5.076145, -0.0, 4.119525], [-1.012752, 1.5195, 4.114254], [8.979236, -0.0, 4.948254], [2.930992, 1.5195, 4.923593], [7.609918, -0.0, 1.73803], [1.535847, 1.5195, 1.765128], [3.236915, 0.0, 3.821738], [9.310986, 1.5195, 3.79464], [10.857076, 0.0, 1.156322], [4.765318, 1.5195, 1.150138], [-0.010243, 0.0, 4.403445], [6.081516, 1.5195, 4.40963]]}}, {"material": "β-Al₀.₅In₀.₂₅Ga₁.₂₅O₃", "is_an_ordered_model_of_an_alloy": true, "strains_along_the_cell_vectors_in_the_plane_percent": [-0.57, -0.49], "principal_strains_in_the_plane_percent": [-0.57, -0.49], "strain_along_the_growth_percent": 0.54, "mean_bonds_A": {"In–O": 2.132, "Al–O": 1.954, "Ga–O": 1.995, "Ga–O in tetrahedra": 1.845}, "electronic_permittivity_r2scan": 3.6, "share_of_exact_exchange": 0.278, "orbitals_of_the_edges_r2scan": {"valence": {"O 2p": 0.982, "Ga 3d": 0.009}, "conduction": {"O 2s": 0.294, "O 2p": 0.065, "In 5s": 0.137, "Al 3s": 0.076, "Ga 4s": 0.414, "Ga 4p": 0.009}}, "gap_eV": {"r²SCAN": 3.051, "HSE06": 4.152, "dielectric-dependent hybrid": 5.158, "that hybrid with spin–orbit coupling": 5.159}, "structure_before_relaxing_A": {"symbols": ["O", "O", "O", "O", "O", "O", "O", "O", "O", "O", "O", "O", "In", "Al", "Ga", "Al", "Ga", "Ga", "Ga", "Ga"], "cell": [[12.254, 0.0, 0.0], [0.0, 3.039, 0.0], [-1.350097, 0.0, 5.674144]], "positions": [[1.873399, 0.0, 0.624156], [8.000399, 1.5195, 0.624156], [5.731009, 0.0, 1.458255], [11.858009, 1.5195, 1.458255], [9.544065, 0.0, 2.479601], [3.417065, 1.5195, 2.479601], [1.359837, 0.0, 3.194543], [7.486837, 1.5195, 3.194543], [5.172894, 0.0, 4.215889], [-0.954106, 1.5195, 4.215889], [9.030503, 0.0, 5.049988], [2.903503, 1.5195, 5.049988], [7.663709, 0.0, 1.781681], [1.536709, 1.5195, 1.781681], [3.240193, 0.0, 3.892463], [9.367193, 1.5195, 3.892463], [10.87437, 0.0, 1.163199], [4.74737, 1.5195, 1.163199], [0.029533, 0.0, 4.510944], [6.156533, 1.5195, 4.510944]]}, "structure_after_relaxing_A": {"symbols": ["O", "O", "O", "O", "O", "O", "O", "O", "O", "O", "O", "O", "In", "Al", "Ga", "Al", "Ga", "Ga", "Ga", "Ga"], "cell": [[12.254, 0.0, 0.0], [0.0, 3.039, 0.0], [-1.357495, 0.0, 5.686723]], "positions": [[1.833737, -0.0, 0.675448], [8.086877, 1.5195, 0.486516], [5.567085, -0.0, 1.373187], [11.932303, 1.5195, 1.487294], [9.687094, 0.0, 2.614732], [3.297608, 1.5195, 2.429981], [1.309746, -0.0, 3.155807], [7.592457, 1.5195, 3.369727], [5.117476, -0.0, 4.146553], [-0.941034, 1.5195, 4.277917], [9.189158, 0.0, 5.091398], [2.829021, 1.5195, 4.983509], [7.647793, 0.0, 1.826284], [1.483876, 1.5195, 1.797271], [3.184284, -0.0, 3.826205], [9.480741, 1.5195, 3.991919], [10.934995, -0.0, 1.208879], [4.576566, 1.5195, 1.082319], [0.049668, -0.0, 4.56058], [6.105603, 1.5195, 4.481702]]}}], "superlattice": {"thicknesses_A": {"β-Al₀.₅Ga₁.₅O₃": 13.9, "β-Al₀.₅In₀.₂₅Ga₁.₂₅O₃": 14.2}, "atoms_held": [1, 4, 7, 10, 13, 16, 19, 21, 23, 25, 26, 28, 31, 34, 37, 39, 41, 44, 46, 48, 51, 53, 54, 56, 58, 60, 63, 66, 69, 72, 75, 78, 80, 82, 85, 88, 91, 93, 95, 98], "structure_before_relaxing_A": {"symbols": ["O", "O", "O", "O", "O", "O", "O", "O", "O", "O", "O", "O", "O", "O", "O", "O", "O", "O", "O", "O", "O", "O", "O", "O", "O", "O", "O", "O", "O", "O", "Al", "Al", "Al", "Ga", "Ga", "Ga", "Al", "Al", "Ga", "Ga", "Ga", "Ga", "Ga", "Ga", "Ga", "Ga", "Ga", "Ga", "Ga", "Ga", "O", "O", "O", "O", "O", "O", "O", "O", "O", "O", "O", "O", "O", "O", "O", "O", "O", "O", "O", "O", "O", "O", "O", "O", "O", "O", "O", "O", "O", "O", "In", "In", "Al", "Al", "Ga", "Ga", "Ga", "Al", "Al", "Al", "Ga", "Ga", "Ga", "Ga", "Ga", "Ga", "Ga", "Ga", "Ga", "Ga"], "cell": [[12.254, 0.0, 0.0], [0.0, 3.039, 0.0], [5.342348, 0.0, 28.116228]], "positions": [[1.867598, 0.0, 0.611513], [12.714432, 0.0, 6.171281], [11.307266, 0.0, 11.731049], [7.915842, 1.5195, 0.636175], [6.508676, 1.5195, 6.195943], [5.10151, 1.5195, 11.755711], [5.770689, 0.0, 1.440242], [4.363523, 0.0, 7.00001], [2.956357, 0.0, 12.559778], [11.859585, 1.5195, 1.445513], [10.452419, 1.5195, 7.005281], [9.045253, 1.5195, 12.565049], [9.446113, 0.0, 2.381361], [8.038947, 0.0, 7.941129], [6.631781, 0.0, 13.500897], [3.41795, 1.5195, 2.460715], [2.010784, 1.5195, 8.020483], [12.857618, 1.5195, 13.580251], [1.400721, 0.0, 3.178407], [12.247555, 0.0, 8.738175], [7.428883, 1.5195, 3.099052], [6.021717, 1.5195, 8.65882], [5.076145, 0.0, 4.119525], [3.668979, 0.0, 9.679293], [11.241248, 1.5195, 4.114254], [9.834082, 1.5195, 9.674022], [8.979236, 0.0, 4.948254], [7.57207, 0.0, 10.508022], [2.930992, 1.5195, 4.923593], [13.777826, 1.5195, 10.483361], [7.609918, 0.0, 1.73803], [6.202752, 0.0, 7.297798], [4.795586, 0.0, 12.857566], [1.535847, 1.5195, 1.765128], [12.382681, 1.5195, 7.324896], [10.975515, 1.5195, 12.884664], [3.236915, 0.0, 3.821738], [1.829749, 0.0, 9.381506], [9.310986, 1.5195, 3.79464], [7.90382, 1.5195, 9.354408], [10.857076, 0.0, 1.156322], [9.44991, 0.0, 6.71609], [8.042744, 0.0, 12.275858], [4.765318, 1.5195, 1.150138], [3.358152, 1.5195, 6.709906], [14.204986, 1.5195, 12.269674], [12.243757, 0.0, 4.403445], [10.836591, 0.0, 9.963213], [6.081516, 1.5195, 4.40963], [4.67435, 1.5195, 9.969398], [9.891074, 0.0, 17.41823], [8.533579, 0.0, 23.104953], [3.890214, 1.5195, 17.229298], [14.786719, 1.5195, 22.916021], [13.624422, 0.0, 18.115969], [12.266927, 0.0, 23.802692], [7.73564, 1.5195, 18.230076], [6.378145, 1.5195, 23.916799], [5.490431, 0.0, 19.357514], [16.386936, 0.0, 25.044237], [11.354945, 1.5195, 19.172763], [9.99745, 1.5195, 24.859486], [10.724578, 0.0, 14.211866], [9.367083, 0.0, 19.898589], [8.009588, 0.0, 25.585312], [4.753289, 1.5195, 14.425786], [15.649794, 1.5195, 20.112509], [14.292299, 1.5195, 25.799232], [14.532308, 0.0, 15.202612], [13.174813, 0.0, 20.889335], [11.817318, 0.0, 26.576058], [8.473798, 1.5195, 15.333976], [7.116303, 1.5195, 21.020699], [5.758808, 1.5195, 26.707422], [6.34999, 0.0, 16.147457], [4.992495, 0.0, 21.83418], [15.889, 0.0, 27.520903], [12.243853, 1.5195, 16.039568], [10.886358, 1.5195, 21.726291], [9.528863, 1.5195, 27.413014], [15.70513, 0.0, 18.569066], [14.347635, 0.0, 24.255789], [9.541213, 1.5195, 18.540053], [8.183718, 1.5195, 24.226776], [12.599116, 0.0, 14.882264], [11.241621, 0.0, 20.568987], [9.884126, 0.0, 26.25571], [6.641573, 1.5195, 15.047978], [5.284078, 1.5195, 20.734701], [16.180583, 1.5195, 26.421424], [6.738332, 0.0, 17.951661], [5.380837, 0.0, 23.638384], [12.633903, 1.5195, 17.825101], [11.276408, 1.5195, 23.511824], [9.4645, 0.0, 15.616639], [8.107005, 0.0, 21.303362], [6.74951, 0.0, 26.990085], [3.266435, 1.5195, 15.537761], [14.16294, 1.5195, 21.224484], [12.805445, 1.5195, 26.911207]]}, "structure_after_relaxing_A": {"symbols": ["O", "O", "O", "O", "O", "O", "O", "O", "O", "O", "O", "O", "O", "O", "O", "O", "O", "O", "O", "O", "O", "O", "O", "O", "O", "O", "O", "O", "O", "O", "Al", "Al", "Al", "Ga", "Ga", "Ga", "Al", "Al", "Ga", "Ga", "Ga", "Ga", "Ga", "Ga", "Ga", "Ga", "Ga", "Ga", "Ga", "Ga", "O", "O", "O", "O", "O", "O", "O", "O", "O", "O", "O", "O", "O", "O", "O", "O", "O", "O", "O", "O", "O", "O", "O", "O", "O", "O", "O", "O", "O", "O", "In", "In", "Al", "Al", "Ga", "Ga", "Ga", "Al", "Al", "Al", "Ga", "Ga", "Ga", "Ga", "Ga", "Ga", "Ga", "Ga", "Ga", "Ga"], "cell": [[12.254, 0.0, 0.0], [0.0, 3.039, 0.0], [5.342348, 0.0, 28.116228]], "positions": [[1.868254, 0.0, 0.58713], [12.714432, 0.0, 6.171281], [11.286402, -0.0, 11.734897], [7.911915, 1.5195, 0.653251], [6.508676, 1.5195, 6.195943], [5.143932, 1.5195, 11.77986], [5.769608, 0.0, 1.402778], [4.363523, 0.0, 7.00001], [3.007764, -0.0, 12.602755], [11.858215, 1.5195, 1.464946], [10.452419, 1.5195, 7.005281], [9.014667, 1.5195, 12.551308], [9.449265, 0.0, 2.374614], [8.038947, 0.0, 7.941129], [6.675136, -0.0, 13.600699], [3.414807, 1.5195, 2.452945], [2.010784, 1.5195, 8.020483], [12.856676, 1.5195, 13.531096], [1.400909, 0.0, 3.172778], [12.247555, 0.0, 8.738175], [7.426171, 1.5195, 3.098739], [6.021717, 1.5195, 8.65882], [5.077353, 0.0, 4.103878], [3.668979, 0.0, 9.679293], [11.240513, 1.5195, 4.122861], [9.834082, 1.5195, 9.674022], [8.979236, 0.0, 4.948254], [7.560985, -0.0, 10.512572], [2.930992, 1.5195, 4.923593], [13.798491, 1.5195, 10.491941], [7.609068, -0.0, 1.757463], [6.202752, 0.0, 7.297798], [4.869573, -0.0, 12.906547], [1.531146, 1.5195, 1.744474], [12.382681, 1.5195, 7.324896], [10.925477, 1.5195, 12.885883], [3.229403, -0.0, 3.819424], [1.829749, 0.0, 9.381506], [9.321445, 1.5195, 3.794469], [7.90382, 1.5195, 9.354408], [10.864887, 0.0, 1.137263], [9.44991, 0.0, 6.71609], [8.017214, -0.0, 12.295729], [4.752519, 1.5195, 1.143294], [3.358152, 1.5195, 6.709906], [14.250272, 1.5195, 12.271228], [12.243757, 0.0, 4.403445], [10.83224, -0.0, 9.968868], [6.081516, 1.5195, 4.40963], [4.684213, 1.5195, 9.988833], [9.864302, -0.0, 17.407819], [8.533579, 0.0, 23.104953], [3.933821, 1.5195, 17.227453], [14.786719, 1.5195, 22.916021], [13.624422, 0.0, 18.115969], [12.260721, 0.0, 23.790659], [7.73564, 1.5195, 18.230076], [6.384908, 1.5195, 23.936538], [5.490431, 0.0, 19.357514], [16.370704, 0.0, 25.02269], [11.354945, 1.5195, 19.172763], [10.010377, 1.5195, 24.877723], [10.751971, -0.0, 14.277078], [9.367083, 0.0, 19.898589], [8.037438, 0.0, 25.598545], [4.730716, 1.5195, 14.273538], [15.649794, 1.5195, 20.112509], [14.276139, 1.5195, 25.814605], [14.572423, -0.0, 15.283044], [13.174813, 0.0, 20.889335], [11.868301, 0.0, 26.584698], [8.413081, 1.5195, 15.282425], [7.116303, 1.5195, 21.020699], [5.722959, 1.5195, 26.688133], [6.30321, 0.0, 16.118608], [4.992495, 0.0, 21.83418], [15.834203, 0.0, 27.467379], [12.255129, 1.5195, 16.05448], [10.886358, 1.5195, 21.726291], [9.628998, 1.5195, 27.473718], [15.70513, 0.0, 18.569066], [14.319208, -0.0, 24.25742], [9.541213, 1.5195, 18.540053], [8.204944, 1.5195, 24.230091], [12.662107, -0.0, 14.920276], [11.241621, 0.0, 20.568987], [9.926441, -0.0, 26.297915], [6.55263, 1.5195, 14.999371], [5.284078, 1.5195, 20.734701], [16.149519, 1.5195, 26.373485], [6.725905, 0.0, 17.932457], [5.380837, 0.0, 23.638384], [12.642782, 1.5195, 17.830133], [11.276408, 1.5195, 23.511824], [9.416149, -0.0, 15.61411], [8.107005, 0.0, 21.303362], [6.723885, 0.0, 26.926541], [3.33468, 1.5195, 15.510495], [14.16294, 1.5195, 21.224484], [12.828326, 1.5195, 27.00025]]}}, "run_times": ["r²SCAN relaxation of a strained layer in the DFT code, 2 runs (20 atoms): 18 to 33 s each on 16 vCPUs (AMD EPYC).", "r²SCAN bands and permittivity of a strained layer in the DFT code, 2 runs (20 atoms): 69 to 156 s each on 16 vCPUs (AMD EPYC).", "r²SCAN, HSE06, dielectric-dependent hybrid and spin–orbit levels of a strained layer in the DFT code, 2 runs (20 atoms): 55 to 87 s each on 16 vCPUs (AMD EPYC).", "r²SCAN relaxation of the superlattice (100 atoms): 80 s on 16 vCPUs (AMD EPYC)."]}